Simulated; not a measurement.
{"property": "hyperfine couplings of a paramagnetic defect, as ESR and ENDOR would see them", "host": "wurtzite GaN", "formula": "GaN", "defect": "Be on a site of Ga next to P on a site of N", "symbol": "Be_Ga–P_N", "charge": 0, "spin_S": "1/2", "method": "Every coupling is calculated by DFT, and not measured, in the plane-wave PAW program VASP 6.6.1 (a patched build), with the tensors as in Szász, Hornos, Marsman and Gali (Phys. Rev. B 88, 075202). Each is under its method's name: the screened hybrid HSE06; DD-PBE0, an unscreened hybrid with a share of 1/ε∞ = 0.184 of exact exchange (with ε∞ from r²SCAN in our DFT code); the meta-GGA r²SCAN; or the GGA PBEsol. With less exact exchange a trapped carrier tends to spread further. The cell has 156 sites, on r²SCAN's lattice from our DFT code, with the Γ point alone, a cutoff of 405 eV and the PAW files Be_sv, Ga_d_GW, N and P_GW. The starting structure and the spin came from an earlier search over sites, shapes and spins, in r²SCAN and HSE06 in our DFT code. HSE06 relaxed it at that spin, aiming at forces under 0.05 eV/Å. Each method was then made self-consistent at that one structure and spin, from HSE06's orbitals. To show the one k-point's error, which is probably smaller in the hybrids, PBEsol was also run on a 2×2×2 Monkhorst–Pack mesh. The contact term includes VASP's perturbative term for the core's polarisation at N, which VASP finds with a GGA's potential in every method. It leaves out the frozen core's polarisation at Ga and P. The calculation is scalar-relativistic, with no spin–orbit coupling, and so has no g shift and no orbital term. It has no vibrations either. Nuclear spins, moments and abundances are from EasySpin's table, after Stone (IAEA INDC(NDS)-0658 and 0650).", "lab_check": "For nuclei other than transition-metal guests' own, the method passed its check against 73 measured couplings of 45 centres: HSE06's median error in a coupling's size was 7%, with 65 within 30%. DD-PBE0's was 7%, r²SCAN's 10% and PBEsol's 19%. HSE06's median error in 16 measured quadrupole couplings' sizes was 8%, and 58 of 71 centres had the point group of their source's model. Signs weren't checked, and many of the measured values were read from abstracts or from others' tables. Another 8 measured centres have no finished calculation.", "known_error": "In tests in HSE06 on a few centres, the largest coupling of the atom with the most spin changed by up to 7% in a cell twice as large (5 centres, in SiC, AlN, Si₃N₄ and HfO₂), by up to 3% with a higher cutoff and finer grids (9 centres), and by under 1% when relaxed further (10). In the first two of those tests, weaker couplings changed by up to 11% and 6%. All of those were at the Γ point. For five more centres in smaller cells of InGaZnO₄, In₂O₃ and ZnO, three of them at a mean-value point, the higher cutoff and finer grids changed none by over 4%. In narrower gaps the spin reaches further, and the errors are larger: for Se⁺ in Si, in PBEsol, 512 sites on a mesh changed the nearest Si's coupling by about 20%, and a weaker one by over a factor of two. Each PAW file was tested on a few small radicals or free ions, against all-electron X2C in PySCF in the same functional, with the coupling's operator by our own code. Each isotope below has VASP's error in a for the worst test with s-like spin, and for the worst with pure p or d spin, whose a comes from polarisation alone, where there was such a test. Those errors are percentages of the all-electron HSE06 value, and a positive one lies on the side away from zero. With p or d spin, much of r²SCAN's and PBEsol's difference from HSE06 in a is this error in the core's treatment, so b and the atoms' spins compare the functionals more fairly. The field gradients weren't tested in that way. Quadrupole couplings of B, Zn, Ga, Ge and In may be somewhat off. Searching 61 defects again, with three times the random moves, found a lower state at 7 of their 183 stable charges (4%).", "definitions": "Couplings are for H = S·A·I, with the state's whole spin S, and include the sign of the isotope's magnetic moment. The isotropic part a is the contact term. The axial part b is half of the dipolar principal value of largest size, so an axial tensor has a + 2b along its axis and a − b across it. At g = 2, 28.0 MHz splits a line by 1 mT. Vzz is the electric field gradient's principal value of largest size, and η is |Vxx − Vyy|/|Vzz|. In the methods other than HSE06, b and Vzz are from the principal values whose axes lie nearest to HSE06's. An atom's spin is the net spin, in electrons, of all the space that is nearer to it than to any other atom, so a vacancy's is shared among its neighbours. The parts by angular momentum are those within its PAW sphere, which misses much of a diffuse orbital and can take in some of a neighbour's. Places are in Å from the defect's middle. They and the axes are in the Cartesian frame of the primitive cell below. A small v is a vacancy.", "notes": ["The quadrupole coupling of Be may be somewhat too large, through its PAW file.", "In r²SCAN the a of Be is a little rough. "], "structure_in_HSE06": {"in_words": "One P lies on a 4-fold site of N, with 3 Ga at 2.24 to 2.25 Å and 1 Be at 2.25 Å. One Be lies 0.45 Å from a 4-fold site of Ga, with 3 N at 1.73 to 1.74 Å and 1 P at 2.25 Å. Those two atoms are 2.25 Å apart.", "atoms_as_element_x_y_z_spin": ["P -0.91 -0.53 -0.39 0.48", "Be 0.91 0.53 0.39 0.07", "N 0.59 2.06 -0.36 0.07", "N 2.08 -0.52 -0.36 0.07", "N 0.58 0.34 2.08 0.07", "Ga -2.80 0.45 0.32 0.01", "Ga -1.01 -2.65 0.32 0.01", "Ga -1.02 -0.59 -2.63 0.01"]}, "spin_on_all_atoms_by_element": {"HSE06": {"Be": 0.07, "Ga": 0.05, "N": 0.4, "P": 0.48}, "DD-PBE0": {"Be": 0.07, "Ga": 0.06, "N": 0.42, "P": 0.46}, "r²SCAN": {"Be": 0.06, "Ga": 0.05, "N": 0.47, "P": 0.43}, "PBEsol": {"Be": 0.06, "Ga": 0.07, "N": 0.5, "P": 0.38}, "PBEsol on the mesh": {"Be": 0.06, "Ga": 0.07, "N": 0.48, "P": 0.39}}, "isotopes": {"³¹P": {"I": "1/2", "γ/2π_MHz/T": 17.251, "natural_abundance_percent": 100.0, "tests_on_radicals": {"with s-like spin": {"all_electron_a_in_HSE06_MHz": 1159, "VASP's_error_percent": {"HSE06": 2, "r²SCAN": -4, "PBEsol": 3}}, "with pure p spin": {"all_electron_a_in_HSE06_MHz": 131, "VASP's_error_percent": {"HSE06": 14, "r²SCAN": -21, "PBEsol": 31}}, "VASP's_error_in_b_in_HSE06_percent": -1}}, "⁹Be": {"I": "3/2", "γ/2π_MHz/T": -5.983, "Q_barn": 0.0529, "natural_abundance_percent": 100.0, "tests_on_radicals": {"with s-like spin": {"all_electron_a_in_HSE06_MHz": -180, "VASP's_error_percent": {"HSE06": 0, "r²SCAN": -8, "PBEsol": 1}}, "VASP's_error_in_b_in_HSE06_percent": -4}}, "⁶⁹Ga": {"I": "3/2", "γ/2π_MHz/T": 10.248, "Q_barn": 0.171, "natural_abundance_percent": 60.108, "tests_on_radicals": {"with s-like spin": {"all_electron_a_in_HSE06_MHz": 1783, "VASP's_error_percent": {"HSE06": -1, "r²SCAN": -3, "PBEsol": 0}}, "with pure p spin": {"all_electron_a_in_HSE06_MHz": -310, "VASP's_error_percent": {"HSE06": 22, "r²SCAN": 31, "PBEsol": 5}}, "VASP's_error_in_b_in_HSE06_percent": -2}}, "¹⁴N": {"I": "1", "γ/2π_MHz/T": 3.078, "Q_barn": 0.02044, "natural_abundance_percent": 99.632, "tests_on_radicals": {"with s-like spin": {"all_electron_a_in_HSE06_MHz": 127, "VASP's_error_percent": {"HSE06": 2, "r²SCAN": 13, "PBEsol": 5}}, "with pure p spin": {"all_electron_a_in_HSE06_MHz": 26.2, "VASP's_error_percent": {"HSE06": 6, "r²SCAN": 67, "PBEsol": 22}}, "VASP's_error_in_b_in_HSE06_percent": 3}}}, "about_the_shells": "No symmetry was imposed on the runs. The approximate point group has those of the crystal's operations that keep the nearby atoms within 0.07 Å (0.2 Å in a flexible network, if its bonds match), and the main spins and their couplings within 15%, in HSE06 or on a mesh if one was run. Spins and tensors are averaged over it, since the supercell and its k-point often have less symmetry than the defect. Where they split like nuclei by more than that, the group found is too low. A shell is the nuclei of one element that lie about as far from the defect's middle and whose principal values match within about 5% of the largest, by symmetry or by chance. Its values are their mean, and its place, neighbours and axis are those of one of them. Only the defect's own atoms, those with the most spin and the most strongly coupled are given, and none that lies nearly as close to the defect's image in the next cell. The values are for one frozen structure, whose spin can be gathered on fewer atoms than ESR finds. A real centre that hops or tunnels between like distortions shows their average, and one on another of the host's sites may differ.", "approximate_point_group": "Cs", "shells": [{"nucleus": "³¹P", "count": 1, "role": "the defect's own and the one with the most spin in HSE06", "place_Å": "-0.91 -0.53 -0.39", "neighbours": "3 Ga at 2.24 to 2.25 Å and 1 Be at 2.25 Å", "spin_on_each_atom": {"HSE06": 0.479, "DD-PBE0": 0.459, "r²SCAN": 0.433, "PBEsol": 0.377, "PBEsol on the mesh": 0.389}, "spin_in_its_sphere_in_HSE06": {"s": 0.018, "p": 0.303}, "isotropic_a_MHz": {"HSE06": 268, "DD-PBE0": 248, "r²SCAN": 290, "PBEsol": 233, "PBEsol on the mesh": 240}, "axial_b_MHz": {"HSE06": 199, "DD-PBE0": 192, "r²SCAN": 178, "PBEsol": 156, "PBEsol on the mesh": 161}, "principal_values_in_HSE06_MHz": [666, 69.4, 69.2], "axis_of_b_in_HSE06": "0.82 0.47 0.32"}, {"nucleus": "⁹Be", "count": 1, "role": "the defect's own", "place_Å": "0.91 0.53 0.39", "from_the_nearest_atom_with_the_most_spin_Å": 2.25, "neighbours": "3 N at 1.73 to 1.74 Å and 1 P at 2.25 Å", "spin_on_each_atom": {"HSE06": 0.067, "DD-PBE0": 0.065, "r²SCAN": 0.057, "PBEsol": 0.056, "PBEsol on the mesh": 0.058}, "spin_in_its_sphere_in_HSE06": {"s": -0.003, "p": 0.019}, "isotropic_a_MHz": {"HSE06": 4.01, "DD-PBE0": 3.55, "r²SCAN": 4.22, "PBEsol": 1.77, "PBEsol on the mesh": 1.81}, "axial_b_MHz": {"HSE06": -1.52, "DD-PBE0": -1.44, "r²SCAN": -1.28, "PBEsol": -1.12, "PBEsol on the mesh": -1.16}, "principal_values_in_HSE06_MHz": [5.54, 5.52, 0.98], "axis_of_b_in_HSE06": "0.82 0.47 0.33", "quadrupole_coupling_eQVzz/h_MHz": {"HSE06": 1.57, "DD-PBE0": 1.53, "r²SCAN": 1.45, "PBEsol": 1.38, "PBEsol on the mesh": 1.4}, "η_in_HSE06": 0.02}, {"nucleus": "⁶⁹Ga", "count": 1, "place_Å": "-1.02 -0.59 -2.63", "from_the_nearest_atom_with_the_most_spin_Å": 2.25, "neighbours": "3 N at 1.92 to 1.93 Å and 1 P at 2.25 Å", "spin_on_each_atom": {"HSE06": 0.011, "DD-PBE0": 0.011, "r²SCAN": 0.009, "PBEsol": 0.012, "PBEsol on the mesh": 0.012}, "spin_in_its_sphere_in_HSE06": {"s": -0.002, "p": 0.001, "d": 0.006}, "isotropic_a_MHz": {"HSE06": -41.7, "DD-PBE0": -40.4, "r²SCAN": -45.7, "PBEsol": -29.7, "PBEsol on the mesh": -27.8}, "axial_b_MHz": {"HSE06": 4.24, "DD-PBE0": 4.09, "r²SCAN": 3.25, "PBEsol": 3.32, "PBEsol on the mesh": 3.47}, "principal_values_in_HSE06_MHz": [-46.1, -45.7, -33.2], "axis_of_b_in_HSE06": "-0.19 -0.11 0.98", "quadrupole_coupling_eQVzz/h_MHz": {"HSE06": 10.7, "DD-PBE0": 10.2, "r²SCAN": 8.54, "PBEsol": 7.66, "PBEsol on the mesh": 8.27}, "η_in_HSE06": 0.64}, {"nucleus": "⁶⁹Ga", "count": 2, "place_Å": "-1.01 -2.65 0.32", "from_the_nearest_atom_with_the_most_spin_Å": 2.24, "neighbours": "3 N at 1.92 to 1.94 Å and 1 P at 2.24 Å", "spin_on_each_atom": {"HSE06": 0.013, "DD-PBE0": 0.013, "r²SCAN": 0.011, "PBEsol": 0.013, "PBEsol on the mesh": 0.014}, "spin_in_its_sphere_in_HSE06": {"s": -0.002, "p": 0.003, "d": 0.006}, "isotropic_a_MHz": {"HSE06": -39.0, "DD-PBE0": -37.6, "r²SCAN": -44.4, "PBEsol": -26.3, "PBEsol on the mesh": -25.8}, "axial_b_MHz": {"HSE06": 4.62, "DD-PBE0": 4.47, "r²SCAN": 3.63, "PBEsol": 3.8, "PBEsol on the mesh": 4.0}, "principal_values_in_HSE06_MHz": [-44.3, -43.0, -29.8], "axis_of_b_in_HSE06": "-0.14 0.90 -0.40", "quadrupole_coupling_eQVzz/h_MHz": {"HSE06": -7.3, "DD-PBE0": -7.08, "r²SCAN": -6.26, "PBEsol": -6.08, "PBEsol on the mesh": -6.25}, "η_in_HSE06": 0.98}, {"nucleus": "⁶⁹Ga", "count": 2, "place_Å": "3.74 0.33 0.23", "from_the_nearest_atom_with_the_most_spin_Å": 4.77, "neighbours": "4 N at 1.94 to 1.95 Å", "spin_on_each_atom": {"HSE06": 0.007, "DD-PBE0": 0.008, "r²SCAN": 0.008, "PBEsol": 0.009, "PBEsol on the mesh": 0.009}, "spin_in_its_sphere_in_HSE06": {"s": 0.001, "p": 0.006, "d": 0.003}, "isotropic_a_MHz": {"HSE06": 15.1, "DD-PBE0": 16.0, "r²SCAN": 14.9, "PBEsol": 22.4, "PBEsol on the mesh": 22.1}, "axial_b_MHz": {"HSE06": 5.11, "DD-PBE0": 5.32, "r²SCAN": 5.52, "PBEsol": 5.66, "PBEsol on the mesh": 5.9}, "principal_values_in_HSE06_MHz": [25.3, 10.3, 9.57], "axis_of_b_in_HSE06": "0.76 0.54 0.36", "quadrupole_coupling_eQVzz/h_MHz": {"HSE06": 3.22, "DD-PBE0": 3.19, "r²SCAN": 3.09, "PBEsol": 2.93, "PBEsol on the mesh": 2.94}, "η_in_HSE06": 0.69}, {"nucleus": "¹⁴N", "count": 2, "place_Å": "0.59 2.06 -0.36", "from_the_nearest_atom_with_the_most_spin_Å": 2.99, "neighbours": "1 Be at 1.73 Å and 3 Ga at 1.96 to 1.97 Å", "spin_on_each_atom": {"HSE06": 0.074, "DD-PBE0": 0.075, "r²SCAN": 0.077, "PBEsol": 0.074, "PBEsol on the mesh": 0.076}, "spin_in_its_sphere_in_HSE06": {"s": 0.004, "p": 0.052}, "isotropic_a_MHz": {"HSE06": 10.6, "DD-PBE0": 9.91, "r²SCAN": 12.2, "PBEsol": 7.87, "PBEsol on the mesh": 8.06}, "core's_part_of_a_in_HSE06_MHz": -3.81, "axial_b_MHz": {"HSE06": 3.88, "DD-PBE0": 3.92, "r²SCAN": 4.05, "PBEsol": 3.74, "PBEsol on the mesh": 3.8}, "principal_values_in_HSE06_MHz": [18.4, 6.74, 6.72], "axis_of_b_in_HSE06": "0.58 0.82 0.03", "quadrupole_coupling_eQVzz/h_MHz": {"HSE06": -0.89, "DD-PBE0": -0.91, "r²SCAN": -0.95, "PBEsol": -0.97, "PBEsol on the mesh": -0.94}, "η_in_HSE06": 0.72}, {"nucleus": "¹⁴N", "count": 1, "place_Å": "0.58 0.34 2.08", "from_the_nearest_atom_with_the_most_spin_Å": 3.02, "neighbours": "1 Be at 1.74 Å and 3 Ga at 1.94 to 1.97 Å", "spin_on_each_atom": {"HSE06": 0.074, "DD-PBE0": 0.075, "r²SCAN": 0.077, "PBEsol": 0.074, "PBEsol on the mesh": 0.073}, "spin_in_its_sphere_in_HSE06": {"s": 0.004, "p": 0.053}, "isotropic_a_MHz": {"HSE06": 9.72, "DD-PBE0": 9.04, "r²SCAN": 11.3, "PBEsol": 7.03, "PBEsol on the mesh": 7.32}, "core's_part_of_a_in_HSE06_MHz": -3.84, "axial_b_MHz": {"HSE06": 3.92, "DD-PBE0": 3.97, "r²SCAN": 4.09, "PBEsol": 3.75, "PBEsol on the mesh": 3.7}, "principal_values_in_HSE06_MHz": [17.6, 5.88, 5.71], "axis_of_b_in_HSE06": "0.61 0.35 0.71", "quadrupole_coupling_eQVzz/h_MHz": {"HSE06": -0.81, "DD-PBE0": -0.84, "r²SCAN": -0.89, "PBEsol": -0.91, "PBEsol on the mesh": -0.91}, "η_in_HSE06": 0.98}, {"nucleus": "⁶⁹Ga", "count": 1, "place_Å": "-1.02 -0.59 2.75", "from_the_nearest_atom_with_the_most_spin_Å": 3.14, "neighbours": "4 N at 1.97 to 1.98 Å", "spin_on_each_atom": {"HSE06": -0.001, "DD-PBE0": -0.001, "r²SCAN": -0.001, "PBEsol": 0.0, "PBEsol on the mesh": 0.0}, "spin_in_its_sphere_in_HSE06": {"s": -0.001, "p": 0.001, "d": 0.001}, "isotropic_a_MHz": {"HSE06": -15.6, "DD-PBE0": -15.0, "r²SCAN": -15.6, "PBEsol": -12.0, "PBEsol on the mesh": -10.9}, "axial_b_MHz": {"HSE06": 1.02, "DD-PBE0": 1.13, "r²SCAN": 1.08, "PBEsol": 1.44, "PBEsol on the mesh": 1.43}, "principal_values_in_HSE06_MHz": [-16.9, -16.3, -13.6], "axis_of_b_in_HSE06": "0.85 0.49 -0.16", "quadrupole_coupling_eQVzz/h_MHz": {"HSE06": 7.25, "DD-PBE0": 7.11, "r²SCAN": 7.13, "PBEsol": 6.6, "PBEsol on the mesh": 6.68}, "η_in_HSE06": 0.07}], "agreement_between_methods": {"about": "Each is against HSE06. The overlap is 1 − Σ|s − s′|/Σ(|s| + |s′|) over all atoms, and is 1 where their spins are the same. The counts and the mean are over the shells above that have a principal value of 5 MHz or more in HSE06, and the mean is of the changes' sizes, in the principal value whose axis lies nearest to that of HSE06's largest.", "DD-PBE0": {"overlap_of_the_atoms'_spins": 0.98, "shells_with_the_same_sign_of_a": "8 of 8", "same_strongest_shell": true, "mean_change_in_the_largest_principal_value_percent": 4}, "r²SCAN": {"overlap_of_the_atoms'_spins": 0.94, "shells_with_the_same_sign_of_a": "8 of 8", "same_strongest_shell": true, "mean_change_in_the_largest_principal_value_percent": 6}, "PBEsol": {"overlap_of_the_atoms'_spins": 0.89, "shells_with_the_same_sign_of_a": "8 of 8", "same_strongest_shell": true, "mean_change_in_the_largest_principal_value_percent": 26}}, "host_crystal": {"space_group": "P6_3mc", "primitive_cell_Å": ["3.1839 0.0000 0.0000", "-1.5920 2.7574 0.0000", "0.0000 0.0000 5.1846"], "supercell_matrix": [[3, -1, 1], [-2, -3, 2], [1, -2, -2]], "nearest_image_Å": 12.6}, "run_times": ["a rough start in PBEsol or PBEsol+U, an HSE06 relaxation, and the couplings in HSE06 and then in the three other methods, and in PBEsol on a mesh, in VASP (156 atoms): 16,852 s on 32 vCPUs (AMD EPYC)."]}